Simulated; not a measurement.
{"formula": "PuBr2F", "space_group": "P6_3/mmc", "property": "relaxed structure and formation energy", "method": {"name": "r²SCAN+rVV10", "program": "dft", "known_error": "On compounds of Pa to Cm in our tests, with or without rVV10, it missed over 50 measured formation enthalpies by 0.07 to 0.08 eV per atom and 147 volumes by 2.2% on average."}, "notes": ["A learned potential took the relaxation's first steps, and DFT finished it. No distortion of lower symmetry was looked for, except any that an order of spins or orbitals brings, so the crystal may be unstable against one.", "The values with spin–orbit coupling rest on a further run, with no atom moved and the spins started along c. All the others leave it out. With Pa to Cm we haven't tested the coupling's effect on the formation energy against measurement, and it can differ much between functionals and between programs.", "The hull is built from a list of measured and predicted phases of these elements, in the same method. Most of those were relaxed by a learned potential and then loosely by DFT, which in a few left the potential's cell as it was.", "In our tests the cohesive energies of Th to Cm missed by up to 1 eV per atom.", "The density takes Pu's mass number as 244.", "The formation energy is relative to distorted δ-Pu (not its usual form, antiferromagnetic in r²SCAN+rVV10, unlike the real metal), solid Br₂ and F₂ molecules.", "A partly filled 5f shell has several states in r²SCAN, and a calculation can end in one that is up to 0.1 eV per atom above the lowest, with another gap and another ranking of the magnetic orders.", "The moments on plutonium are the spins alone, without the orbital moment, which opposes the spin and is usually as large or larger. The real moments on plutonium, and their order, may be quite different, or they may vanish. With five 5f electrons plutonium's real moment is about 1 μB at most, and with six it is zero, so a larger spin here doesn't mean a larger real moment.", "Plutonium has no stable isotope, so this crystal is radioactive.", "r²SCAN+rVV10 can choose the wrong magnetic order, or give one to a crystal that really has none."], "caution": "Some of these results are doubtful; see the notes after them.", "structure": {"cell": {"a": 4.112, "c": 13.894}, "sites": [["Pu", "2b", 0, 0, 0.25], ["Br", "4f", "1/3", "2/3", 0.6103], ["F", "2c", "1/3", "2/3", 0.25]], "relaxed_in": "r²SCAN+rVV10", "before_relaxation": {"source": "a calculated one, made by putting other elements into a structure from the Materials Project or the Crystallography Open Database and relaxing it with the learned potential PET-OMat", "space_group": "P6_3/mmc", "cell": {"a": 4.149, "c": 14.755}, "sites": [["Pu", "2b", 0, 0, 0.25], ["Br", "4f", "1/3", "2/3", 0.6178], ["F", "2c", "1/3", "2/3", 0.25]]}}, "values": {"formation_energy_eV_per_atom": -2.701, "energy_above_hull_meV_per_atom": 0, "cohesive_energy_eV_per_atom": 4.59, "band_gap_eV": 0.63, "gap_is_direct": true, "least_direct_gap_eV": 0.63, "density_g_per_cm3": 6.9, "volume_Å3_per_atom": 25.43, "magnetic_order": "ferromagnetic", "kind_of_order_is_decided_in_this_method": false, "net_moment_μB_per_formula_unit": 5.0, "formation_energy_with_spin_orbit_eV_per_atom": -2.676, "band_gap_with_spin_orbit_eV": 0.54, "dimensions_of_bonding": 2, "is_polar": false, "nearest_neighbours_Å": {"Pu–F": 2.37, "Pu–Br": 3.07}, "neighbours": {"Pu": "3 F at 2.37 Å and 6 Br at 3.07 Å", "Br": "3 Pu at 3.07 Å", "F": "3 Pu at 2.37 Å"}, "lowest_mixture_of_other_formulas": [{"formula": "PuBr3", "space_group": "C2/m", "share_of_atoms": 0.667, "formation_energy_eV_per_atom": -1.936, "structure_is_from": "the Materials Project"}, {"formula": "PuF3", "space_group": "P6_3cm", "share_of_atoms": 0.333, "formation_energy_eV_per_atom": -4.221, "structure_is_by_analogy": true}], "energy_above_that_mixture_meV_per_atom": -3}, "notes_on_the_results": {"notes": ["Through its 6 Br and 3 F, Pu shares faces with 6 Pu.", "The strongest bonds, judged by their lengths, form layers, and the shortest contact between those is Br–Br at 3.88 Å.", "Another structure of this formula, one from Alexandria in space group R3m, lies 2 meV per atom below the crystal, which counts as a tie, and has nearly the same volume.", "The magnetic order is undecided, since the lowest states are too close to rank with confidence.", "A distortion to a lower symmetry shifts atoms by up to 0.03 Å, which is averaged out in the structure that is given.", "The band gap is direct, at M. Both edges of the gap belong to the majority spin. The conduction bands are as low at a point near k = (0.28, 0.02, 0), to within 0.01 eV. r²SCAN puts the filled 5f levels of plutonium too high and the empty ones too low, so the real gap may be much wider than r²SCAN's, as it was by 1.5 to 2 eV in our tests of three dioxides. Here k is in the reciprocal axes of the conventional cell.", "Spin–orbit coupling changes the gap by at most a third, and on average narrows the direct gaps by under a third of the least one, so the bands are taken not to be inverted by it."]}, "run_times": {"relaxation_and_ground_state": ["r²SCAN+rVV10 single point, 10 runs (8 atoms, spin-polarised): from 14 s to 79 s (both of those: 147 k-points, light settings) on 4 vCPUs, summing to 6.5 min.", "r²SCAN+rVV10 single point, 16 runs (spin-polarised): from 10 s (16 atoms, 48 k-points, light settings) to 2.4 min (32 atoms, 48 k-points, light settings) on 16 vCPUs, summing to 9.9 min.", "r²SCAN+rVV10 relaxation, 7 runs (spin-polarised): from 54 s (16 atoms, 216 k-points, 2 steps) to 5.4 min (32 atoms, 24 k-points, 9 steps) on 16 vCPUs, summing to 19 min.", "r²SCAN+rVV10 single point with band energies, 2 runs (8 atoms, 243 k-points, spin-polarised): 32 s (bands at 58 k-points) and 88 s (bands at 140 k-points) on 16 vCPUs.", "r²SCAN+rVV10 single point with band energies (8 atoms, 72 k-points, bands at 20 k-points, spin-polarised): 66 s on 4 vCPUs (AMD EPYC).", "r²SCAN+rVV10+SOC single point with band energies, 2 runs (8 atoms, 72 k-points): 2.7 min (with a search for the band edges over many further k-points) and 3.3 min (bands at 20 k-points) on 16 vCPUs.", "Together these used 10 vCPU-hours."]}}